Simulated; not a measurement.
{"formula": "Y2CoNiGa4", "space_group": "Amm2", "property": "plasma frequency and Fermi velocity", "method": {"name": "r²SCAN", "program": "The DFT code and BoltzTraP2 26.3.1", "known_error": "In our tests on 28 metals, its plasma frequencies missed the measured ones by 13% in the median and were mostly too high, most of all in the magnets Fe and FeSn, at 1.7 and 2.6 times the measured."}, "notes": ["BoltzTraP2 interpolated the bands from 1642 irreducible k-points. The sums over the Fermi surface are at 300 K, without spin–orbit coupling, averaged over magnetic domains. The plasma frequency is Drude's, unscreened. All electrons are taken to have one mean free path λ, which isn't calculated. Correlations that make electrons heavier are left out.", "These are the figures of the magnetic order that is given, and can change much with that order.", "The remaining notes are on the crystal's structure and ground state.", "r²SCAN puts the magnetic metals Cr, Fe and Co too low in energy beside many of their compounds, so one that has been made can seem unstable, most of all where that element is among its competing phases."], "caution": "The crystal's structure or ground state is in some doubt; see the notes after the results.", "values": {"plasma_frequency_eV": 2.59, "rms_fermi_velocity_1e5_m_per_s": 2.92, "resistivity_times_mean_free_path_1e-16_ohm_m2": 23.3, "lowest_plasma_frequency_eV": 2.13, "highest_plasma_frequency_eV": 2.88, "resistivity_times_mean_free_path_along_best_axis_1e-16_ohm_m2": 20.5, "resistivity_times_mean_free_path_along_worst_axis_1e-16_ohm_m2": 31.1}, "structure": {"cell": {"a": 6.664, "b": 4.031, "c": 10.233}, "sites": [["Y", "2a", 0, 0, 0], ["Y", "2b", 0.5, 0, 0.1339], ["Co", "2a", 0, 0, 0.2811], ["Ni", "2b", 0.5, 0, 0.8532], ["Ga", "4c", 0.1944, 0, 0.7183], ["Ga", "4c", 0.3054, 0, 0.4148]], "relaxed_in": "r²SCAN", "starting_structure": "a calculated one from the Open Quantum Materials Database"}, "ground_state": {"method": "r²SCAN", "program": "dft", "energy_above_hull_meV_per_atom": 43, "magnetic_order": "antiferromagnetic"}, "notes_on_the_results": {"notes": ["The plasma frequency is 2.88 eV along c, 2.70 along b and 2.13 along a, with a root mean square of 2.59. On their own k-mesh, these sums have 0.52 states per eV and atom at the Fermi level.", "The resistivity times λ is 20.5 × 10⁻¹⁶ Ω m² along c, 20.9 along b and 31.1 along a, with a harmonic mean of 23.3.", "The remaining notes are on the crystal's structure and ground state.", "Only some starts reach its moments, and DFT often gives such a metal moments that the real one lacks, so this one's may not be real."]}, "run_times": {"this_property": ["r²SCAN single point with band energies, 9 runs (16 atoms, 384 k-points, spin-polarised): from 1.8 min (bands at 84 k-points) to 4.1 min (bands at 547 k-points) on 16 vCPUs (AMD EPYC), summing to 29 min.", "BoltzTraP2, band interpolation and Boltzmann transport, 4 runs (16 atoms, 14 bands): from 6 s (84 irreducible k-points) to 18 s (1,642 irreducible k-points) on 4 vCPUs (AMD EPYC), summing to 39 s.", "Together these used 7.8 vCPU-hours."]}}